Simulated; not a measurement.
{"series": "Knocking Al, kicked with one shared ligand, off bare Al(111), along the normal, after a modification (12 in the cell, or 14.5 per nm²)", "what_changes": "the modifier, and with it the site", "about": "These values are gathered from the members' own records, and the series may have further members that aren't given here. A pair of members is compared in the methods that have both. The methods disagree on it if two put it in opposite orders, each by more than any stated margin, and it's otherwise too close to tell if one is within that margin. Signs are counted likewise. A percentage is null where the mean size is within the margin. Agreement between methods doesn't show that they're right.", "quantities": [{"quantity": "the frozen removal energy, in eV", "methods_and_checks": ["In VASP, on few k-points. The energy to take the kicked atoms far away with every atom frozen, theirs and the slab's, as single points on the r²SCAN structure. The slab and the free atoms are each neutral, and each the lowest that a few starting spins led to. The other methods start from r²SCAN's electronic states, and only rVV10 has long-range dispersion. Nothing relaxes, so it's more than a desorption energy. It can't be measured."], "members": [{"member": "added Cl: AlCl from atom 49, with 9 bonds to Al", "r²SCAN": 4.96, "r²SCAN+rVV10": 5.32, "PBEsol": 4.92, "RPBE": 3.76}, {"member": "added F: AlF from atom 59, with 8 bonds to Al and F", "note": "Its own record lists doubts.", "r²SCAN": 9.95, "r²SCAN+rVV10": 10.17, "PBEsol": 9.24, "RPBE": 7.66}], "agreement": {"margin": 0.1, "all methods": {"on_each_member's_sign": {"agree": 2, "disagree": 0}, "on_each_pair's_order": {"agree": 1, "disagree": 0}}, "r²SCAN+rVV10 against r²SCAN": {"on_each_member's_sign": {"agree": 2, "disagree": 0}, "on_each_pair's_order": {"agree": 1, "disagree": 0}, "mean_difference": 0.29, "mean_absolute_difference_as_percent_of_the_mean_size": 3.9, "mean_absolute_difference_in_changes_between_members_as_percent_of_their_mean_size": 2.8}, "PBEsol against r²SCAN": {"on_each_member's_sign": {"agree": 2, "disagree": 0}, "on_each_pair's_order": {"agree": 1, "disagree": 0}, "mean_difference": -0.375, "mean_absolute_difference_as_percent_of_the_mean_size": 5.0, "mean_absolute_difference_in_changes_between_members_as_percent_of_their_mean_size": 13.4}, "RPBE against r²SCAN": {"on_each_member's_sign": {"agree": 2, "disagree": 0}, "on_each_pair's_order": {"agree": 1, "disagree": 0}, "mean_difference": -1.74, "mean_absolute_difference_as_percent_of_the_mean_size": 23.4, "mean_absolute_difference_in_changes_between_members_as_percent_of_their_mean_size": 21.8}}}]}